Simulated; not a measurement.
{"property": "adsorption energy", "adsorbate": "Hhfac", "adsorbate_name": "hexafluoroacetylacetone (enol)", "adsorbate_formula": "C5H2F6O2", "surface": "bare rutile TiO₂(110)", "series": ["Adsorption of Hhfac on the bare (110) faces of rutile oxides, changing the metal", "Adsorption of Hhfac on rutile TiO₂(110), changing how the surface is ended"], "definition": "The energy of the slab with one adsorbate, less those of the relaxed clean slab and the free adsorbate, so that a negative one means binding. It has no zero-point, thermal or spin–orbit term.", "method": "Plane-wave PAW DFT, with a dipole correction and Gaussian smearing of 0.01 eV, extrapolated to none. r²SCAN+rVV10 relaxed the slabs at a cutoff of 570 eV with a shifted 2×2 mesh. rev-vdW-DF2, RPBE-D3, HSE06-D3 and ωB97M-V are self-consistent single points on those structures, at 510 eV (570 for ωB97M-V). D3 is the dftd3 library's, with zero damping for RPBE and Becke–Johnson damping for HSE06. The free adsorbate is in a box, at Γ, relaxed from a conformer that the learned potential OrbMol chose. The DFT code's cutoffs are the middle of a smooth edge, and its single points have its search for lower electronic states. The slab's runs have no spin, and that with the adsorbate was tested for a magnetic state.", "slab": "The slab was cut from the bulk crystal, with 3 trilayers, of which the lowest is held. Its back has split water, which stands in for the crystal below. Its cell has 78 O, 12 H and 36 Ti, and one adsorbate on one side, which is 0.87 per nm².", "search": "The learned potential PET-MAD with D3 and another learned potential proposed poses from 240 starts and 48 further moves. DFT took a few steps in 13 trials, and went on to relax 4. The search was for the whole molecule, and didn't look for its reactions, whose products may lie much lower. Starts were put in contact, so a barrier may lie between the gas and a structure here.", "known_errors": "Against 25 measured energies of small molecules on bare MgO, TiO₂ and ZnO, r²SCAN+rVV10 passed our check. It missed them by 0.12 eV on average (20% of their mean), always binding too strongly, and changes between like cases by 0.08 eV (23%). The other methods' errors in the energies were 9% in rev-vdW-DF2, 17% in RPBE-D3, 24% in HSE06-D3 and 19% in ωB97M-V. None of those adsorbates had F, so this case counts as unchecked. In 76 adsorptions of molecules on silicon and, less often, its oxide and nitride, mostly weak ones, the mean differences from our values corrected to CCSD(T) were 8% (0.05 eV) for r²SCAN+rVV10, 10% for rev-vdW-DF2, 12% for ωB97M-V, 15% for RPBE-D3 and 17% for HSE06-D3. In 70 random cases, two searches that were at least as thorough as this one differed by over 0.05 eV in five (by up to 1.2 eV, or about 50%), and in a sixth only one of them found a minimum with the molecule whole. So a lower structure is missed in a few per cent or more. In 25 cases, 1.3 to 2 times the area moved the energy by 0.02 eV on average (1%), and 0.19 at most. In 27 cases on nine crystalline faces, a slab half as thick again moved it by 0.01 eV on average (1%) and 0.08 at most, but on rutile TiO₂(110) the thickness moved it by up to 0.3 eV (12%).", "notes": ["Binding on this face swings with the number of layers. On the bare slab, split water is bound about 0.1 eV (8%) more strongly than the mean for six and seven layers, and NH₃ within 2% of it. The slab's highest filled level lies in its lower half, about 0.3 eV inside the upper half's gap."], "adsorption_energy_eV": {"r²SCAN+rVV10": -1.78, "rev-vdW-DF2": -1.3, "RPBE-D3": -0.82, "HSE06-D3": -1.75, "ωB97M-V": -1.98}, "agreement": "The 5 functionals agree on the sign. They span 1.16 eV, or 65% of r²SCAN+rVV10's value.", "lower_product_from_another_start": {"about": "So in r²SCAN+rVV10 the whole adsorbate is at best metastable. The barrier to this wasn't calculated and may be high, and other products may lie lower.", "binding": "It is split into C5HF6O2 (bonded to the surface's Ti) and H (bonded to the surface's O). Within the adsorbate 1 O–H bond opened.", "energy_from_the_same_zero_eV": {"r²SCAN+rVV10": -2.27, "rev-vdW-DF2": -1.81, "RPBE-D3": -1.52, "HSE06-D3": -2.22, "ωB97M-V": -2.37}}, "log10_of_the_desorption_rate_per_s": {"about": "Only an estimate, which takes the binding energy for the barrier. Its prefactor of 1e16 per second is assumed, and could be off by two or three powers of ten. Each 0.1 eV of error in the energy is about another, and r²SCAN+rVV10 mostly binds too strongly, so the true rate is probably higher, and may lie outside the range. A reaction may come first.", "150 °C": {"r²SCAN+rVV10": -5, "range_over_the_functionals": [-8, 6]}, "300 °C": {"r²SCAN+rVV10": 0, "range_over_the_functionals": [-1, 9]}}, "in_r²SCAN+rVV10": {"geometry": {"about": "A bond here is a distance within 0.4 Å of the sum of two covalent radii, or 0.3 Å with H.", "binding": "1 of its O is bonded to 1 Ti of the surface; 1 of its C is bonded to 1 O of the surface; 1 of its F is bonded to 1 Ti of the surface. It donates 1 hydrogen bond.", "bonds_to_the_surface": {"adsorbate O (which had bonds to 1 C) to surface Ti (which had bonds to 5 O)": {"ang": [1.85], "bond_index_ICOBI": [0.88]}, "adsorbate C (which had bonds to 2 C and 1 O) to surface O (which had bonds to 2 Ti)": {"ang": [1.43], "bond_index_ICOBI": [0.89]}, "adsorbate F (which had bonds to 1 C) to surface Ti (which had bonds to 5 O)": {"ang": [2.35], "bond_index_ICOBI": [0.13]}}, "hydrogen_bonds_ang": [{"adsorbate O–H···O": 1.75}], "height_of_its_lowest_O_over_the_outermost_O_ang": 0.76, "its_most_changed_bonds_free_and_adsorbed_ang": {"C–C": [[1.363, 1.503], [1.428, 1.335], [1.541, 1.506], [1.518, 1.551]], "C–O": [[1.233, 1.323], [1.307, 1.376]], "C–F": [[1.324, 1.413], [1.345, 1.32], [1.345, 1.324], [1.338, 1.348]]}, "angles_free_and_adsorbed_deg": {"at its bonded C": [[112.7, 122.9, 124.4], [108.0, 109.2, 110.1]]}, "largest_move_in_the_slab_but_for_H_ang": {"Ti": 0.36}, "shortest_distance_to_its_periodic_images_ang": 5.07}, "parts_of_the_energy_eV": {"straining_the_slab": 2.5, "straining_the_adsorbate": 3.13, "between_its_periodic_images_without_the_slab": -0.03, "joining_the_two_in_those_shapes": -7.38}, "rVV10's_term_within_the_whole_eV": -0.71, "bader_charges_e": {"net_on_the_adsorbate's_atoms": -0.04, "at_its_closest_bonds_before_and_after": {"adsorbate O (which had bonds to 1 C)": [-1.15, -1.15], "adsorbate C (which had bonds to 2 C and 1 O)": [0.7, 1.15], "surface O (which had bonds to 2 Ti)": [-1.04, -1.19], "adsorbate F (which had bonds to 1 C)": [-0.67, -0.67]}}, "dipole_of_the_free_adsorbate_debye": 0.79, "shift_of_the_vacuum_level_on_adsorption_eV": 0.12, "structure": {"about": "In Å, from the slab's nearest atom, with z along the outward normal.", "cell_ang": [[10.972, 0.0, 0.0], [3.312, 10.46, 0.0], [0.0, 0.0, 31.0]], "adsorbate": ["O 1.63 -2.51 0.69", "C 0.59 -2.54 1.51", "C -0.15 -1.50 1.90", "C 0.17 -0.11 1.42", "O 1.45 0.20 1.82", "C -0.82 0.91 2.04", "F -2.10 0.64 1.72", "F -0.55 2.15 1.61", "F -0.74 0.90 3.37", "C 0.20 -3.94 1.92", "F -0.63 -3.99 2.95", "F -0.50 -4.54 0.85", "F 1.24 -4.72 2.14", "H -1.00 -1.66 2.55", "H 1.76 0.99 1.34"], "nearest_atoms_of_the_slab": ["O 0.00 0.00 0.00", "O 2.29 1.79 -0.12", "Ti 1.87 -2.56 -1.14", "Ti -0.51 -4.33 -1.49", "O -0.11 -2.47 -1.30", "Ti 1.22 0.97 -1.34", "O -1.01 -6.21 -1.26", "O 2.35 -0.67 -1.29", "O 1.38 -4.47 -1.29", "O -2.46 -4.22 -1.22", "O 3.80 -2.68 -1.20", "O -0.06 2.51 -1.26", "O -2.42 0.78 -1.22", "O -2.43 -1.71 -0.10", "O 1.38 -6.92 -0.07", "Ti -1.34 -0.92 -1.26", "O 3.75 -5.18 -0.07", "Ti -1.96 2.64 -1.52", "Ti 3.55 2.68 -1.15", "Ti -2.90 -6.06 -1.54", "O -1.51 4.49 -1.17", "Ti 2.60 -6.06 -1.15", "Ti 4.24 -0.84 -1.53", "O 4.71 1.02 -1.19"]}}, "orbital_levels_from_the_vacuum_eV": {"about": "A thin slab's edges differ from a thick crystal's, and may be those of either face. An empty level within 1.2 eV of the vacuum is left out.", "r²SCAN+rVV10": {"clean_slab_over_the_whole_zone": {"highest_filled": -7.53, "lowest_empty": -5.3}, "free_adsorbate": {"highest_filled": -7.6, "lowest_empty": -3.84}, "clean_slab_on_the_mesh": {"highest_filled": -7.59, "lowest_empty": -5.22}, "with_the_adsorbate_on_the_mesh": {"highest_filled": -7.31, "lowest_empty": -5.3, "shares_of_those_on_the_adsorbate": [0.84, 0.0]}}, "HSE06": {"clean_slab_over_the_whole_zone": {"highest_filled": -8.26, "lowest_empty": -4.88}, "free_adsorbate": {"highest_filled": -8.16, "lowest_empty": -3.49}, "clean_slab_on_the_mesh": {"highest_filled": -8.33, "lowest_empty": -4.82}, "with_the_adsorbate_on_the_mesh": {"highest_filled": -7.87, "lowest_empty": -4.92, "shares_of_those_on_the_adsorbate": [0.86, 0.0]}}}, "runs_below": "They are those on the slab with its adsorbate, and any that ran out of memory. The references' had like inputs, and are left out with their warnings. The first steps were stopped after six on purpose, which the DFT code can call a failure.", "run_times": ["relaxations with a learned potential, and not DFT (141 atoms): 51 s on one shared H100.", "search for poses with the learned potential PET-MAD-S 1.6.0 and D3 (141 atoms): 1,670 s on 16 vCPUs (AMD EPYC).", "r²SCAN+rVV10 first steps from several poses in the DFT code, 4 runs (141 atoms): 427 to 1,001 s each on 8 vCPUs (AMD EPYC).", "r²SCAN+rVV10 relaxation, 4 runs (141 atoms): 343 to 984 s each on 8 vCPUs (AMD EPYC, Intel Xeon).", "r²SCAN+rVV10 single point, 2 runs (141 atoms): 368 to 729 s each on 16 vCPUs (AMD EPYC, Intel Xeon).", "rev-vdW-DF2 and RPBE single points, 2 runs (141 atoms): 127 to 295 s each on 8 vCPUs (AMD EPYC, Intel Xeon).", "HSE06 single point, 2 runs (141 atoms): 1,870 to 2,052 s each on 16 vCPUs (Intel Xeon).", "run in the DFT code that needed more memory, 2 runs: 3,781 to 3,883 s each on 16 vCPUs (Intel Xeon).", "ωB97M-V single point, 2 runs (141 atoms): 2,032 to 3,237 s each on 32 vCPUs (AMD EPYC)."]}